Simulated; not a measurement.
{"film": "amorphous SiOₓ with x = 1.5", "guest": "Cr", "charge": "+1", "method": "Plane-wave PAW DFT in our DFT code, at Γ, in fixed periodic cells with one added atom of the guest. Many starts were proposed by a learned potential, and r²SCAN found every structure here, with a cutoff of 330 eV, coarse grids and a held total spin. Energies are single points at those structures, with a free spin and the program's search for lower electronic states, in r²SCAN, r²SCAN+rVV10 and PBEsol at 570 eV, and in HSE06 and DD-PBE0 at 510 eV. (The cutoffs are smooth, and the program's warnings quote their upper ends, 10% higher.) Another method may prefer another site, spin or path than r²SCAN's. DD-PBE0 is PBE0 with 1/ε∞ of exact exchange, here 0.39. A full shell with a wide gap was tested for a magnetic state only in r²SCAN. There is no spin–orbit coupling, and no thermal or zero-point term. A cell's highest filled and lowest empty Kohn–Sham levels are given where they lie at the guest, shifted for its images, which can put them outside the gap.", "cells": "The film is modelled by 5 periodic cells, with no surface, which were chosen from 12 for a low energy and a wide gap. Each was built from chosen groups, with no dangling bond, by Wooten, Winer and Weaire's bond switching on our own rough springs, at a chosen 2.2 g/cm³, so its chemistry is assumed, and a deposited film has more defects. The learned potential PET-MAD-S 1.6 then relaxed each, with or without a brief anneal, and kept whichever of 60 or more local disturbances lowered it, and r²SCAN+rVV10 relaxed it to zero stress. This record uses 2 of them.", "check_against_measurements": "This film and charge haven't been checked. In the method's main check, which it missed, singly charged ions' barriers in SiO₂ and As₂Se₃ were about a quarter too low. Six looser comparisons were from 56% too low to 31% too high, and four disputed or doubtful measurements were missed by factors of 2 to 9.", "known_errors": "Cells' barriers scatter by a median 21% of their mean. A missed chain leaves a barrier too high, and a missed site too low. Searched twice as hard from another seed, 11 barriers under 2.8 eV moved by a mean of 7% (37% at worst). Higher ones are usually too high: 11 moved by a mean of 12% (39% at worst), mostly downwards. The RPA, at r²SCAN's structures, differed from 113 full shells' barriers by a mean of 4%, and VASP's r²SCAN from 14 barriers by 1%. In cells four times as large, 9 barriers at charge +1 moved by a mean of 1.4%, and 3 other saddles weren't found again. Real films have rarer and deeper traps, and other defects, than a few small cells do.", "film_alone": {"atoms_in_a_cell": {"Si": 44, "O": 66}, "density_g_per_cm3": 2.22, "r²SCAN_permittivity_at_Γ_as_a_median_of_three_cells": {"static": 4.45, "optical": 2.58}, "gap_at_Γ_eV": {"r²SCAN": 3.25, "r²SCAN+rVV10": 3.2, "PBEsol": 2.83, "HSE06": 4.02, "DD-PBE0": 5.84}}, "definitions": "A cell's barrier is the highest top on the lowest chain of hops found that takes the guest from its lowest site to a site at least 10 Å away, and counts from the lowest site. The search, in r²SCAN, pulled the guest from the low sites in many directions, ran elastic bands between some of them, converged the saddles that mattered, and relaxed to both sides of each. The other methods were run only at the first site and r²SCAN's one or two highest tops, so they can miss their own highest. It's that atom's own barrier, with no field and no other defect. The charge is the whole cell's, and the barrier has no correction for its images. The film's strain energy is that of its atoms as they stand, with the guest taken away, over the untouched film. Its lasting change compares the last site with the first, each emptied and relaxed. Two of the film's atoms count as bonded up to 0.33 Å over their covalent radii's sum, unless both are Si, Ge, B or P and they share two or more N, O or C neighbours. A bond is listed as broken or made only if their distance also changes by over 0.5 Å, and a metal's contacts with metals, Si or Ge aren't listed.", "this_charge's_mean_energy_over_the_stablest_at_mid-gap_eV": {"r²SCAN": 0.0, "HSE06": 0.0}, "mean_barrier_eV": {"r²SCAN": 0.78, "r²SCAN+rVV10": 0.8, "PBEsol": 0.84, "HSE06": 0.74, "DD-PBE0": 0.73}, "methods_spread_percent_of_r²SCAN's": 14, "methods_agree_on_the_cells'_order": true, "rates": {"about": "log₁₀ of the rate a second of such a move, from each method's mean barrier, with an assumed prefactor of 10¹³ a second, no field, and the film and the charge unchanged. An error of 0.2 eV is 1.5 powers of ten at 400 °C.", "100 °C": {"r²SCAN": 2.5, "r²SCAN+rVV10": 2.2, "PBEsol": 1.7, "HSE06": 3.0, "DD-PBE0": 3.1, "r²SCAN's_slowest_and_fastest_cells": [0.6, 4.2]}, "400 °C": {"r²SCAN": 7.2, "r²SCAN+rVV10": 7.0, "PBEsol": 6.7, "HSE06": 7.5, "DD-PBE0": 7.5, "r²SCAN's_slowest_and_fastest_cells": [6.2, 8.1]}}, "by_cell": {"cell 1": {"search": "125 pulls and 16 bands met 64 sites and 12 converged saddles, in 5,971 force calls, of which the last 3,728 gained little or nothing.", "barrier_eV": {"r²SCAN": 0.91, "r²SCAN+rVV10": 0.94, "PBEsol": 1.08, "HSE06": 0.89, "DD-PBE0": 0.9}, "r²SCAN": {"lowest_site": {"film's_bonds_changed": {"broken": {"Si–Si": 1, "Si–O": 1}, "made": {"Si–O": 1, "Si–Si": 1}}, "neighbours_Å": "O 2.06, O 2.12, Si 2.80", "cell's_moment_μB": 5.0, "guest's_Hirshfeld_moment_μB": 4.4, "highest_filled_level": {"over_the_film's_valence_edge_eV": 0.43, "share_on_the_guest": 0.61}, "film's_strain_energy_eV": -0.34, "atoms_within_3.6_Å_of_the_guest_xyz": "O -0.95 1.29 1.29; O 0.77 -1.54 -1.23; Si 2.68 0.55 0.56; Si 2.41 -1.27 -0.95; O -2.64 -1.60 0.31; O -0.66 2.48 -1.75; Si 0.07 2.11 2.38; Si -2.63 1.52 1.14; Si -0.02 -2.38 -2.43; O -1.55 -2.32 -1.96; Si 1.96 2.71 1.20"}, "highest_top": {"distance_from_the_lowest_site_Å": 8.1, "film's_bonds_changed_since_then": "none", "neighbours_Å": "O 2.26, O 2.60", "cell's_moment_μB": 5.0, "guest's_Hirshfeld_moment_μB": 4.7, "highest_filled_level": {"over_the_film's_valence_edge_eV": 0.45, "share_on_the_guest": 0.89}, "lowest_empty_level": {"over_the_film's_valence_edge_eV": 2.25, "share_on_the_guest": 0.51}, "film's_strain_energy_eV": -0.23, "atoms_within_3.6_Å_of_the_guest_xyz": "O -0.65 -0.43 -2.12; O 1.19 -0.73 2.19; O -1.18 -2.35 -0.55; O -1.83 0.74 1.85; Si -1.85 -1.55 -1.76; O 2.56 -1.60 0.19; Si 1.83 -2.09 1.55; O 0.64 -3.09 1.15; O -3.21 -0.83 -1.31"}, "hops": [{"top_eV": 0.89, "neighbours_at_the_top_Å": "O 1.99, O 2.03, Si 2.66", "next_site_eV": 0.26, "neighbours_there_Å": "O 2.10, O 2.15", "guest_moves_Å": 6.6, "film's_largest_move_Å": 0.1, "lesser_sites_passed": 2}, {"top_eV": 0.67, "neighbours_at_the_top_Å": "O 2.10, O 2.10, O 2.19, O 2.36", "next_site_eV": 0.09, "neighbours_there_Å": "O 2.13, O 2.15, O 2.24, Si 2.81", "guest_moves_Å": 4.9, "film's_largest_move_Å": 0.2, "lesser_sites_passed": 2}, {"top_eV": 0.48, "top_is": "the highest point of a pull or a band, as no saddle converged", "neighbours_at_the_top_Å": "O 2.21, O 2.29, O 2.53, O 2.56", "next_site_eV": 0.31, "neighbours_there_Å": "O 2.05, O 2.11, O 2.56", "guest_moves_Å": 3.6, "film's_largest_move_Å": 0.2, "lesser_sites_passed": 1}, {"top_eV": 0.85, "neighbours_at_the_top_Å": "O 2.31, O 2.53, O 2.59", "next_site_eV": 0.58, "neighbours_there_Å": "O 2.15, O 2.20", "guest_moves_Å": 3.3, "film's_largest_move_Å": 0.2, "lesser_sites_passed": 1}, {"top_eV": 0.91, "neighbours_at_the_top_Å": "O 2.26, O 2.60", "next_site_eV": 0.34, "neighbours_there_Å": "O 2.08, O 2.09", "guest_moves_Å": 2.6, "film's_largest_move_Å": 0.2}, {"top_eV": 0.63, "neighbours_at_the_top_Å": "O 2.30, O 2.32, O 2.45, O 2.51", "next_site_eV": 0.56, "neighbours_there_Å": "O 2.09, O 2.12", "guest_moves_Å": 1.9, "film's_largest_move_Å": 0.1}], "film's_bonds_changed_at_the_end": "none", "lasting_change_in_the_film_eV": 0.0}}, "cell 2": {"search": "156 pulls and 7 bands met 58 sites and 24 converged saddles, in 5,631 force calls, of which the last 3,709 gained little or nothing.", "barrier_eV": {"r²SCAN": 0.65, "r²SCAN+rVV10": 0.66, "PBEsol": 0.6, "HSE06": 0.6, "DD-PBE0": 0.57}, "r²SCAN": {"lowest_site": {"film's_bonds_changed": "none", "neighbours_Å": "O 2.11, O 2.15", "cell's_moment_μB": 5.0, "guest's_Hirshfeld_moment_μB": 4.66, "highest_filled_level": {"over_the_film's_valence_edge_eV": -0.22, "share_on_the_guest": 0.82}, "film's_strain_energy_eV": 0.46, "atoms_within_3.6_Å_of_the_guest_xyz": "O 0.44 -1.66 -1.22; O -0.31 1.72 1.25; O 2.13 1.75 0.47; Si 1.16 2.38 1.62; Si 1.82 -1.39 -2.16; O -1.99 -2.46 -0.73; Si -0.74 -2.75 -1.69; O 1.51 -0.04 -3.00; Si -1.79 2.08 1.97; O -2.27 0.70 2.63; O -2.84 -1.56 1.51"}, "highest_top": {"distance_from_the_lowest_site_Å": 6.5, "film's_bonds_changed_since_then": "none", "neighbours_Å": "O 2.12, O 2.24", "cell's_moment_μB": 5.0, "guest's_Hirshfeld_moment_μB": 4.64, "highest_filled_level": {"over_the_film's_valence_edge_eV": 0.35, "share_on_the_guest": 0.89}, "film's_strain_energy_eV": 0.48, "atoms_within_3.6_Å_of_the_guest_xyz": "O 1.38 -0.97 -1.28; O -2.22 -0.30 -0.17; O -1.59 2.04 0.66; Si -2.43 1.30 -0.55; O -1.60 1.54 -1.92; Si 2.23 -1.96 -0.25; O 2.79 -0.92 0.88; O 1.08 -2.95 0.32; Si 1.35 -0.75 -2.92; O -0.20 -0.75 -3.33; Si -2.90 -1.82 -0.20"}, "hops": [{"top_eV": 0.34, "top_is": "the highest point of a pull or a band, as no saddle converged", "neighbours_at_the_top_Å": "O 2.12, O 2.15", "next_site_eV": 0.23, "neighbours_there_Å": "O 2.05, O 2.08", "guest_moves_Å": 2.4, "film's_largest_move_Å": 0.2}, {"top_eV": 0.65, "neighbours_at_the_top_Å": "O 2.12, O 2.24", "next_site_eV": 0.3, "neighbours_there_Å": "O 2.22, O 2.28, O 2.53", "guest_moves_Å": 6.2, "film's_largest_move_Å": 0.4, "lesser_sites_passed": 4}, {"top_eV": 0.39, "neighbours_at_the_top_Å": "O 2.29, O 2.50, O 2.52, O 2.55", "next_site_eV": 0.28, "neighbours_there_Å": "O 2.21, O 2.32, O 2.49", "guest_moves_Å": 1.3, "film's_largest_move_Å": 0.2}, {"top_eV": 0.38, "neighbours_at_the_top_Å": "O 2.12, O 2.33, O 2.46", "next_site_eV": 0.34, "neighbours_there_Å": "O 2.06, O 2.16, O 2.49", "guest_moves_Å": 2.0, "film's_largest_move_Å": 0.6, "lesser_sites_passed": 1}], "film's_bonds_changed_at_the_end": "none", "lasting_change_in_the_film_eV": 0.0}}}, "run_times": ["further relaxations at one charge, in r²SCAN at the searches' cutoff, in our DFT code, 2 runs (111 atoms): 152 to 171 s each on one H100.", "a stretch of the search for hops, in r²SCAN at the searches' cutoff, in our DFT code, 2 runs (111 atoms): 1,134 to 1,158 s each on one H100.", "single points in r²SCAN, with the search for lower states, in our DFT code, 7 runs (110 to 111 atoms): 111 to 606 s each on 8 vCPUs (AMD EPYC 9755).", "single points in r²SCAN, then r²SCAN+rVV10, then PBEsol, with the search for lower states, in our DFT code, 5 runs (111 atoms): 180 to 277 s each on 8 vCPUs (AMD EPYC 9755).", "single points in HSE06, then DD-PBE0, with the search for lower states, in our DFT code, 5 runs (111 atoms): 32 to 43 s each on one H100.", "relaxations of the film with the guest taken out, in r²SCAN at the searches' cutoff, in our DFT code, 2 runs (110 atoms): 159 to 166 s each on 4 vCPUs (AMD EPYC 9755)."]}